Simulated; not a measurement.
{"formula": "C8H13CdCl2N5O4", "space_group": "P-1", "property": "point defect", "of": {"defect": "H vacancy", "site": ["H", "2i", 0.0154, 0.877, 0.1491]}, "method": {"name": "r²SCAN+rVV10 supercell at one k-point, searched from several starting structures in PBEsol, corrected for its size, and set against HSE06's band edges", "program": "VASP 6.6.1, with our DFT code for the band edges and the permittivity, and pydefect 0.10.1 for the correction"}, "notes": ["The remaining notes are on the crystal's structure and ground state.", "The gap in r²SCAN+rVV10 is typically 20 to 30% too narrow, by our tests."], "caution": "Some of these results are doubtful; see the notes after them.", "structure": {"cell": {"a": 7.259, "b": 7.752, "c": 12.328, "alpha": 85.18, "beta": 75.62, "gamma": 79.28}, "sites": [["Cd", "2i", 0.2238, 0.4909, 0.0576], ["C", "2i", 0.0335, 0.2093, 0.7803], ["C", "2i", 0.0781, 0.6003, 0.6139], ["C", "2i", 0.0795, 0.4342, 0.6707], ["C", "2i", 0.2013, 0.2907, 0.6156], ["C", "2i", 0.2748, 0.9697, 0.6735], ["C", "2i", 0.3164, 0.4438, 0.4617], ["C", "2i", 0.3818, 0.0933, 0.1494], ["C", "2i", 0.4223, 0.9597, 0.8266], ["O", "2i", 0.0215, 0.2554, 0.3536], ["O", "2i", 0.2163, 0.9242, 0.4087], ["O", "2i", 0.3087, 0.2703, 0.1816], ["O", "2i", 0.4489, 0.95, 0.7072], ["N", "2i", 0.024, 0.6204, 0.226], ["N", "2i", 0.1689, 0.1478, 0.687], ["N", "2i", 0.2031, 0.5934, 0.5087], ["N", "2i", 0.3218, 0.2873, 0.5143], ["N", "2i", 0.4287, 0.4596, 0.3578], ["H", "2i", 0.0154, 0.877, 0.1491], ["H", "2i", 0.1214, 0.0306, 0.4074], ["H", "2i", 0.1812, 0.8823, 0.7234], ["H", "2i", 0.2077, 0.7138, 0.4654], ["H", "2i", 0.1946, 0.2693, 0.2458], ["H", "2i", 0.2836, 0.0068, 0.1957], ["H", "2i", 0.3109, 0.9409, 0.585], ["H", "2i", 0.3397, 0.9633, 0.3774], ["H", "2i", 0.3271, 0.8681, 0.8693], ["H", "2i", 0.3589, 0.0932, 0.8532], ["H", "2i", 0.3927, 0.0845, 0.0601], ["H", "2i", 0.4029, 0.5684, 0.3087], ["H", "2i", 0.4716, 0.3467, 0.3156], ["Cl", "2i", 0.0318, 0.7177, 0.9451], ["Cl", "2i", 0.4901, 0.6517, 0.0994]], "relaxed_in": "r²SCAN+rVV10", "starting_structure": "a measured one from the Crystallography Open Database"}, "values": {"host_band_gap_eV": 4.45, "stable_charges": [1, -1], "transition_levels": [{"charges": "+1/-1", "above_valence_band_eV": 2.05, "below_conduction_band_eV": 2.4}], "formation_energy_with_fermi_level_at_valence_band_top_eV": {"+1": 0.17, "0": 2.37, "-1": 4.27}, "formation_energy_with_fermi_level_in_mid_gap_eV": 2.04, "growth_for_these_energies": {"chemical_potentials_from_elements_at_0_K_eV": {"H": -0.58}, "in_equilibrium_with": ["the phases into which the crystal would decompose, in its place", "elemental C", "solid C₃H₆N₆"]}, "opposite_growth": {"chemical_potentials_from_elements_at_0_K_eV": {"H": -0.56}, "in_equilibrium_with": ["the phases into which the crystal would decompose, in its place", "elemental C", "solid CdCO₃ from the Materials Project", "solid C₃H₆N₆", "solid NH₄Cl from the Materials Project", "solid NH₄CH₂O₂N from the Materials Project", "solid Cd(NH₃)₂Cl₂ from the Materials Project"], "adds_to_formation_energy_eV": 0.02}}, "ground_state": {"method": "r²SCAN+rVV10", "program": "our DFT code", "energy_above_hull_meV_per_atom": 163, "magnetic_order": "none"}, "notes_on_the_results": {"notes": ["Charges from +3 to −1 were calculated, in a supercell of 132 atoms whose images lie 9.6 Å apart. There, at one mean-value k-point, away from Γ, VASP relaxed eleven defect structures with PBEsol, and then, with r²SCAN+rVV10, the best at each charge that the defect held. A relaxation stops, often at its first step in the second functional, once it is predicted to gain under 4 meV more in the first or 8 meV in the second, and that gain is counted. One that runs out of steps may have up to 50 meV left. The size correction (after Kumagai and Oba) uses a static permittivity of 3.9 to 5.0 by axis. Of the 13 sites that H has, only three were calculated.", "Aligned by the mean electrostatic potential, HSE06's valence-band top lies 0.39 eV below r²SCAN+rVV10's, and its conduction-band bottom 0.41 eV above r²SCAN+rVV10's, whose gap is 3.65 eV with the supercell's settings. Unless it is said below, a deep level stays put while those edges move, so its depth changes by that edge's shift.", "The level (+1/−1) takes more than one electron at once (negative U), and there the charge 0 lies 0.15 eV higher.", "At a charge of +1, one Cl atom nearby moves 2.3 Å, into the empty site, and then has 1 C at 1.68 Å. At a charge of −1, its nearest C (at first 1.08 Å away) moves about 0.05 Å inwards.", "By these energies the crystal can't form from Cl₂, H₂, N₂ and O₂ at 1000 K and 1 bar (−1.20 eV for Cl, −0.71 eV for H, −1.03 eV for N and −1.10 eV for O), so, of the growths that its competing phases allow, the one that needs the least of those gases is taken, whether or not it is the best. These energies put the crystal 162 meV per atom above its competing phases of other formulas, so it is taken as level with them, which narrows the chemical potentials' range or fixes them.", "At a charge of +1 the defect can capture an electron from the conduction-band bottom, which frees 2.26 eV. Its luminescence isn't settled, since with the atoms held the charge of 0 didn't stay on the defect, so these numbers are only for information. The atoms then rearrange, by 15.1 amu^½ Å in mass-weighted distance, and give 1.76 eV to phonons, so the emission peaks at 0.50 eV. Of that relaxation, 0.14 eV is the correction for the cell's size, mostly for the ions' polarisation beyond it. The motion and its forces are only those within the cell. An atom moves by 1.5 Å or more, so that distance is too long if a like site lies nearer. By the forces that set off that motion, the phonons' mean energy is 41 meV, and so the Huang–Rhys factor is 43. That makes the band 0.63 eV wide at half its height in the cold, and 0.78 eV at 300 K. The two states' parabolas cross 0.03 eV up, which is the classical barrier to capture without light. Any error in HSE06's gap passes into these energies. This capture is at the level (+1/0), 2.19 eV above the valence-band top and 2.26 eV below the conduction-band bottom. That isn't among the levels above, since the state at a charge of 0 misses being stable by 0.15 eV where it comes nearest. In that state, with one unpaired electron and 77% of the atoms' spin on one C, its nearest C (at first 1.08 Å away) moves about 0.05 Å outwards.", "It didn't settle on every site, so a lower one may have been missed.", "With the Fermi level less than 0.18 eV below the conduction-band bottom its energy is below zero, so it would form until it had pushed the Fermi level back. No growth is in equilibrium with so unstable a crystal. Its own atoms' chemical potentials are on average 0.16 eV higher than those that are used, and one element's may be many times that, which would shift the formation energies, but not the levels.", "Only the nearest neighbours are listed, so longer bonds may be left out. HSE06 often makes so wide a gap too narrow, by a few tenths of an eV or, in the widest, by over 2 eV, so levels may lie further from one edge or both than is given, and one just inside the true gap may be missed. The edges' error also passes into the formation energies of charged states, and of those with a shallow or localised carrier."], "on_the_method": {"known_error": "This sort of defect wasn't checked systematically, but donors' levels deeper than 0.1 eV were 0.4 eV from measured ones on average, and anion vacancies' 0.6 eV; formation energies were 0.5 eV off for Schottky and Frenkel pairs, nearly all in halides, and a like calculation of neutral oxygen vacancies was 0.8 eV off."}}, "run_times": {"this_property": ["Our DFT code, r²SCAN single point, 2 runs (66 atoms): 11 s (18 k-points) and 28 s (75 k-points) on 16 vCPUs (AMD EPYC).", "Our DFT code, r²SCAN single point with band energies, 3 runs (66 atoms): from 13 s (18 k-points, bands at 15 k-points) to 38 s (18 k-points, bands at 94 k-points) on 16 vCPUs, summing to 84 s.", "Our DFT code, HSE06 single point (66 atoms, 12 k-points): 2.3 min on 32 vCPUs (Intel Xeon).", "Our DFT code, r²SCAN DFPT Γ-point phonons, permittivity and Born charges with their ground state (66 atoms, 18 k-points, further k-points of its own for the field's response): 6.0 min on 16 vCPUs (Intel Xeon).", "pydefect, finite-size charge corrections, 10 runs: 2 to 3 s each on 4 vCPUs, summing to 24 s.", "Its runs, timed or not, include those on the perfect crystal, and any on an element, but not those behind its hull of competing phases."]}}